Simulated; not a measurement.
{"formula": "ScGeNbO6", "space_group": "P4_2nm", "property": "spin–orbit splittings at the band edges", "method": {"name": "r²SCAN with spin–orbit coupling", "program": "dft", "known_error": "In our tests on 11 semiconductors with no atom heavier than tellurium, r²SCAN's split-off energies were typically 5% under the measured ones (in Carrier and Wei, arXiv:cond-mat/0403409), while its gaps are usually too narrow, and its spin splittings have had only one test against measurement (Sakano et al., arXiv:1205.3005)."}, "notes": ["The bands, and so the gap, were made self-consistent with spin–orbit coupling, with no atom moved.", "The remaining notes are on the crystal's structure and ground state.", "The gap in r²SCAN is typically 20 to 30% too narrow, by our tests."], "structure": {"cell": {"a": 4.654, "c": 9.133}, "sites": [["Sc", "2a", 0, 0, 0], ["Ge", "2a", 0, 0, 0.3301], ["Nb", "2a", 0, 0, 0.6676], ["O", "4c", 0.1835, 0.1835, 0.4888], ["O", "4c", 0.1957, 0.1957, 0.1779], ["O", "4c", 0.2078, 0.2078, 0.8186]], "relaxed_in": "r²SCAN", "starting_structure": "a calculated one from the Alexandria database"}, "values": {"r²SCAN_gap_without_the_coupling_eV": 2.55, "r²SCAN_gap_with_the_coupling_eV": 2.55, "valence_top_at": "Γ", "conduction_bottom_at": "Γ", "valence_spin_splitting_meV": 0, "valence_spin_splitting_coefficient_α_eV_Å": "under 0.05", "conduction_spin_splitting_meV": 0, "conduction_spin_splitting_coefficient_α_eV_Å": "under 0.05"}, "ground_state": {"method": "r²SCAN", "program": "dft", "energy_above_hull_meV_per_atom": 64, "magnetic_order": "none"}, "notes_on_the_results": {"notes": ["Without the coupling, neither edge is a threefold level that lies clear of the other bands, so no split-off energy is given.", "Spins at the valence edge: the band's two branches lie within 1 meV of each other. Near Γ they have no splitting that is linear in k, or one with a coefficient under 0.05 eV Å.", "Spins at the conduction edge: the band's two branches lie within 1 meV of each other. Near Γ they have no splitting that is linear in k, or one with a coefficient under 0.05 eV Å."]}, "run_times": {"this_property": ["r²SCAN+SOC single point with band energies (18 atoms, 75 k-points, with a search for the band edges over many further k-points): 34 s on 16 vCPUs (AMD EPYC)."]}}